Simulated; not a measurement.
{"material": "amorphous SiO₂/largely crystalline HfO₂ with an oxide layer of 50% C and 50% Gd", "family": "dipole layers between amorphous silica and largely crystalline hafnia", "design": {"dopant": "Gd", "codopant": "C", "share": 50}, "added_cations_1e14_per_cm2": {"C": 3.63, "Gd": 3.63}, "method": "Learned potentials made this structure. NEP89 quenched the two films, and PET-MAD relaxed them, and then, with every mass set to 25 u, melted the middle of the stack at 5000 K, held it at 3200 K for 4.5 ps, cooled it to 1400 K in 9 ps and then to 100 K, and relaxed it. r²SCAN in VASP at 420 eV (PAW, Γ point, dipole correction) then relaxed it for up to 12 steps, towards 0.12 eV/Å. Atoms tagged 0 stayed where the potentials put them, and those tagged 2 moved as one body. A threshold shift is the vacuum step of a blank, which is the same stack with a layer of HfO₂, less this stack's. The learned potential is poor for open 4f shells, so it melted Y in place of Gd, and only the DFT relaxation tells the two apart. There Gd is trivalent, with its 4f electrons held in the core, so their levels are left out of the gap. In trials with C alone, no chain of bonds joined the silica to the hafnia in 12 of 16 cells. The shift of such a cell is that of two separate faces with the oxide between them, and not of a bonded gate stack. About half of the carbon was free CO₂. Our DFT code has no PAW file of Eu, Gd or Yb with 4f in the core, so VASP calculated these cells. The undoped ones are our DFT code's.", "check_against_measurements": "This method missed its check: for six elements, differences between mean shifts were 0.32 V off, where 0.25 was allowed and predicting no change gives 0.44. That supports a large change's direction, and not its size. The other quantities are unchecked. No measured shift was compared for C. Measured with Gd alone, in other stacks: about −0.35 V from a cap of unknown dose, though +0.11 V without the gate's silicon overlayer (Caraveo-Frescas et al., Applied Physics Letters, 2012).", "limits": "There is no silicon channel, gate metal or fixed charge, and the layer was put at the interface by hand. The potentials have no explicit long-range electrostatics. PET-MAD's energies favour large dipoles more than r²SCAN's do, so it probably exaggerates differences between layers. The slab's free faces can set its gap. The melt's height is fixed by an assumed volume for each oxide, which the added thickness mostly repeats.", "note": "This is one small glass. Its step scatters from glass to glass by 0.6 to 1.2 V, depending on the layer, so only the mean of many is a prediction. A state's shares are of its weight inside VASP's PAW spheres, and another division would give other shares.", "zero_of_the_shifts": "The blank only adds HfO₂ to HfO₂, which should shift nothing, yet its vacuum step lies 0.26 ± 0.05 V from that of the stack with no layer, for an unknown cause. So the zero of these shifts is unsure by about that much, and those from the blank were mostly more negative than the measured ones.", "threshold_shift_of_all_cells_V": {"mean": -0.53, "standard_error": 0.09, "cells": 125, "mean_from_the_stack_with_no_layer": -0.276}, "r2SCAN": {"vacuum_step_hafnia_less_silica_eV": -1.481, "slab_gap_eV": 4.198, "highest_filled_state_shares": {"O": 0.89, "Si": 0.0, "Hf": 0.02, "Gd": 0.09, "C": 0.0}, "lowest_empty_state_shares": {"O": 0.14, "Si": 0.0, "Hf": 0.86, "Gd": 0.0, "C": 0.0}, "threshold_shift_V": 0.427, "largest_force_left_eV_per_angstrom": 0.758, "dopants": {"C": {"effective_coordination_number": 2.26, "oxygen_bond_angstrom": 1.217, "share_of_its_oxygens_on_Si": 0.0, "share_of_its_oxygens_on_Hf": 0.11}, "Gd": {"effective_coordination_number": 5.28, "oxygen_bond_angstrom": 2.273, "share_of_its_oxygens_on_Si": 0.1, "share_of_its_oxygens_on_Hf": 0.65}}, "Si_O_Si_bridges": 47, "oxygens_on_one_Si": 2, "O_O_bonds": 0}, "structure_from_the_learned_potentials": {"cell_angstrom": [10.5, 10.5, 30.0], "elements": "O Si O O O Si Si Si Si O O Si O O Si O O Si O O O Si O O O O O Si Si Si O O O O O Si O Si O Si O O O Si Si O O O Si Si O O Si O Si O O O O O O Si O O Si O O O O O O Si Hf O O Hf O Hf O Hf O O Hf O Hf O O O O O Hf Hf Hf O O Hf O O O Hf O Hf O Hf O O O O Hf Hf Hf Hf O Hf O O O Hf O O O O O Hf O Hf O O O O Hf O O O O Hf O O O O O Hf O O O O O O O Gd O O C O C O O C O Gd Gd Gd O O C O", "tags": "0001011010000111101011011110001101000101110000011001111010000110010101112222112111222211111122212211222211112211122221122121221111122111212222111111111111111111111111", "positions_angstrom": [[9.705, 2.914, 5.357], [5.353, 4.503, 6.768], [2.316, 9.972, 5.882], [6.322, 3.817, 10.756], [0.91, 6.389, 7.698], [9.353, 6.261, 11.85], [4.734, 0.908, 11.273], [0.956, 6.766, 6.099], [1.726, 7.148, 11.695], [6.154, 0.969, 7.964], [7.594, 1.298, 5.795], [10.492, 2.656, 8.508], [0.578, 3.699, 7.412], [7.611, 8.589, 10.473], [5.43, 3.496, 12.08], [1.581, 7.296, 10.086], [2.144, 10.062, 10.243], [9.18, 1.547, 6.134], [5.431, 10.256, 10.3], [6.654, 5.392, 6.389], [1.247, 3.586, 11.721], [2.262, 10.004, 11.861], [1.204, 1.643, 8.886], [0.933, 0.158, 12.513], [8.252, 7.198, 12.588], [5.609, 1.866, 12.236], [9.356, 4.65, 12.129], [7.882, 5.614, 7.394], [3.874, 9.891, 6.419], [2.011, 6.292, 8.884], [0.265, 6.887, 12.322], [6.382, 6.314, 9.986], [5.508, 2.968, 6.251], [2.637, 5.867, 12.046], [10.183, 0.298, 5.784], [0.75, 9.684, 6.347], [4.953, 0.424, 5.716], [7.737, 7.184, 9.677], [9.308, 1.839, 7.732], [2.528, 4.458, 11.226], [10.104, 0.078, 10.229], [3.869, 3.699, 11.628], [0.666, 5.363, 5.275], [6.073, 1.426, 6.398], [3.725, 6.947, 6.581], [9.153, 5.271, 6.55], [5.13, 4.514, 8.389], [2.283, 4.858, 9.643], [10.153, 3.393, 11.447], [10.303, 4.247, 6.091], [4.221, 5.457, 6.124], [9.934, 3.359, 9.843], [0.95, 0.094, 9.299], [8.908, 9.869, 12.452], [6.319, 4.76, 9.482], [3.804, 10.355, 7.983], [9.618, 1.98, 12.066], [2.442, 7.147, 5.645], [4.506, 8.368, 6.344], [0.769, 9.697, 7.981], [0.193, 8.203, 5.882], [7.746, 8.718, 12.108], [6.567, 9.119, 13.086], [7.91, 7.113, 8.045], [4.909, 0.551, 8.932], [2.384, 8.465, 12.341], [7.689, 4.542, 8.615], [4.226, 1.708, 9.887], [3.37, 6.848, 8.177], [3.593, 0.31, 12.256], [9.084, 6.456, 10.261], [9.98, 0.404, 11.82], [0.87, 6.601, 24.286], [0.861, 2.599, 22.718], [0.869, 5.124, 22.902], [4.368, 1.347, 24.298], [3.292, 1.359, 15.959], [2.588, 10.346, 19.412], [2.619, 5.45, 24.718], [0.844, 2.374, 20.609], [4.474, 6.098, 19.398], [0.837, 3.763, 19.124], [6.117, 4.01, 23.192], [6.119, 0.199, 24.725], [0.866, 1.344, 24.298], [7.865, 10.378, 22.904], [2.537, 6.474, 20.894], [2.612, 3.745, 21.038], [7.101, 7.202, 15.322], [4.054, 7.514, 15.238], [6.039, 4.782, 18.969], [4.414, 2.294, 20.546], [7.868, 6.6, 24.289], [4.364, 7.848, 22.71], [0.868, 10.379, 22.896], [7.544, 7.28, 17.314], [2.616, 2.641, 24.672], [7.863, 2.6, 22.712], [0.845, 0.95, 19.026], [9.709, 4.966, 19.249], [6.12, 7.89, 24.666], [7.867, 1.349, 24.296], [4.368, 10.375, 22.909], [2.618, 4.009, 23.196], [7.114, 6.47, 19.383], [2.52, 9.026, 21.041], [2.607, 1.224, 20.886], [6.128, 3.807, 20.977], [6.117, 9.262, 23.194], [9.617, 9.265, 23.182], [9.629, 10.36, 19.43], [2.661, 4.976, 19.42], [8.248, 8.785, 18.986], [4.368, 6.595, 24.293], [2.611, 7.893, 24.663], [9.61, 2.645, 24.674], [7.863, 7.85, 22.703], [0.874, 7.598, 20.556], [9.683, 9.027, 21.065], [9.619, 5.455, 24.716], [4.367, 5.124, 22.903], [9.611, 1.228, 20.909], [9.618, 7.896, 24.653], [4.207, 7.701, 20.565], [4.364, 2.596, 22.713], [2.616, 9.261, 23.188], [6.385, 8.999, 17.139], [9.613, 3.749, 21.048], [0.805, 8.926, 18.927], [6.097, 8.695, 20.925], [7.982, 7.724, 20.634], [9.619, 0.201, 24.714], [6.118, 5.449, 24.717], [9.618, 6.457, 20.643], [4.332, 3.622, 19.016], [7.849, 2.378, 20.528], [2.613, 0.198, 24.717], [4.033, 8.884, 19.016], [7.867, 5.128, 22.901], [0.87, 7.85, 22.7], [6.114, 2.641, 24.667], [9.616, 4.012, 23.197], [6.138, 1.242, 20.703], [0.511, 2.416, 14.94], [3.566, 4.825, 15.297], [5.48, 0.756, 15.492], [2.163, 6.451, 16.026], [1.034, 6.292, 18.917], [7.942, 3.822, 19.025], [5.621, 5.734, 14.946], [8.946, 3.281, 15.553], [9.254, 6.127, 17.616], [9.98, 2.852, 15.242], [2.196, 8.631, 15.908], [2.912, 7.652, 15.657], [6.239, 5.482, 17.09], [2.568, 4.664, 17.274], [2.828, 5.213, 16.201], [5.84, 4.332, 13.357], [0.336, 7.642, 17.124], [6.073, 10.142, 18.992], [7.25, 9.313, 15.15], [9.053, 8.576, 16.381], [8.022, 0.952, 18.936], [4.374, 1.056, 15.724], [4.212, 0.93, 18.935]]}, "structure_after_r2SCAN": {"cell_angstrom": [10.5, 10.5, 30.0], "elements": "O Si O O O Si Si Si Si O O Si O O Si O O Si O O O Si O O O O O Si Si Si O O O O O Si O Si O Si O O O Si Si O O O Si Si O O Si O Si O O O O O O Si O O Si O O O O O O Si Hf O O Hf O Hf O Hf O O Hf O Hf O O O O O Hf Hf Hf O O Hf O O O Hf O Hf O Hf O O O O Hf Hf Hf Hf O Hf O O O Hf O O O O O Hf O Hf O O O O Hf O O O O Hf O O O O O Hf O O O O O O O Gd O O C O C O O C O Gd Gd Gd O O C O", "tags": "0001011010000111101011011110001101000101110000011001111010000110010101112222112111222211111122212211222211112211122221122121221111122111212222111111111111111111111111", "positions_angstrom": [[9.705, 2.914, 5.357], [5.353, 4.503, 6.768], [2.316, 9.972, 5.882], [6.248, 3.826, 10.764], [0.91, 6.389, 7.698], [9.33, 6.257, 11.868], [4.723, 0.839, 11.264], [0.956, 6.766, 6.099], [1.735, 7.111, 11.707], [6.154, 0.969, 7.964], [7.594, 1.298, 5.795], [10.492, 2.656, 8.508], [0.578, 3.699, 7.412], [7.64, 8.6, 10.448], [5.304, 3.431, 12.025], [1.584, 7.28, 10.101], [2.129, 10.05, 10.247], [9.18, 1.547, 6.134], [5.419, 10.209, 10.276], [6.654, 5.392, 6.389], [1.151, 3.681, 11.754], [2.228, 9.987, 11.862], [1.204, 1.643, 8.886], [0.911, 0.167, 12.512], [8.289, 7.252, 12.616], [5.593, 1.821, 12.203], [9.225, 4.645, 12.117], [7.882, 5.614, 7.394], [3.874, 9.891, 6.419], [2.011, 6.292, 8.884], [0.294, 6.762, 12.338], [6.404, 6.313, 9.996], [5.508, 2.968, 6.251], [2.707, 5.848, 12.036], [10.183, 0.298, 5.784], [0.75, 9.684, 6.347], [4.953, 0.424, 5.716], [7.753, 7.191, 9.673], [9.308, 1.839, 7.732], [2.474, 4.437, 11.208], [10.102, 0.102, 10.224], [3.744, 3.557, 11.555], [0.666, 5.363, 5.275], [6.073, 1.426, 6.398], [3.725, 6.947, 6.581], [9.153, 5.271, 6.55], [5.13, 4.514, 8.389], [2.246, 4.851, 9.633], [10.073, 3.417, 11.454], [10.303, 4.247, 6.091], [4.221, 5.457, 6.124], [9.922, 3.356, 9.841], [0.943, 0.095, 9.297], [8.876, 9.902, 12.415], [6.315, 4.762, 9.485], [3.804, 10.355, 7.983], [9.59, 1.994, 12.071], [2.442, 7.147, 5.645], [4.506, 8.368, 6.344], [0.769, 9.697, 7.981], [0.193, 8.203, 5.882], [7.749, 8.747, 12.089], [6.465, 9.126, 12.931], [7.91, 7.113, 8.045], [4.909, 0.551, 8.932], [2.336, 8.45, 12.356], [7.689, 4.542, 8.615], [4.212, 1.675, 9.896], [3.37, 6.848, 8.177], [3.585, 0.256, 12.271], [9.096, 6.473, 10.277], [9.953, 0.425, 11.816], [-0.467, 6.344, 24.18], [-0.476, 2.342, 22.612], [-0.468, 4.867, 22.796], [3.03, 1.09, 24.192], [2.501, 1.176, 15.141], [1.249, 10.089, 19.329], [1.282, 5.194, 24.612], [-0.488, 2.109, 20.508], [3.183, 5.831, 19.337], [-0.489, 3.51, 19.043], [4.78, 3.753, 23.086], [4.782, -0.058, 24.618], [-0.471, 1.087, 24.191], [6.528, 10.121, 22.797], [1.219, 6.213, 20.8], [1.287, 3.481, 20.931], [6.038, 6.987, 15.253], [2.91, 7.222, 15.115], [4.738, 4.527, 18.89], [3.082, 2.028, 20.437], [6.531, 6.343, 24.182], [3.027, 7.591, 22.604], [-0.47, 10.122, 22.79], [6.289, 7.031, 17.276], [1.279, 2.384, 24.566], [6.526, 2.343, 22.606], [-0.486, 0.684, 18.934], [8.385, 4.71, 19.166], [4.783, 7.633, 24.56], [6.53, 1.092, 24.19], [3.032, 10.118, 22.803], [1.28, 3.752, 23.09], [5.852, 6.163, 19.344], [1.192, 8.768, 20.95], [1.268, 0.966, 20.79], [4.814, 3.551, 20.878], [4.78, 9.005, 23.088], [8.28, 9.008, 23.076], [8.304, 10.091, 19.318], [1.358, 4.714, 19.335], [6.917, 8.506, 18.905], [3.031, 6.338, 24.187], [1.274, 7.636, 24.557], [8.273, 2.388, 24.568], [6.526, 7.593, 22.597], [-0.441, 7.333, 20.467], [8.358, 8.776, 20.964], [8.282, 5.198, 24.61], [3.03, 4.867, 22.797], [8.28, 0.969, 20.789], [8.281, 7.638, 24.547], [2.874, 7.444, 20.472], [3.027, 2.339, 22.607], [1.279, 9.004, 23.082], [5.138, 8.727, 17.013], [8.272, 3.492, 20.947], [-0.5, 8.655, 18.847], [4.762, 8.41, 20.815], [6.668, 7.464, 20.554], [8.282, -0.056, 24.608], [4.781, 5.192, 24.61], [8.312, 6.208, 20.543], [3.038, 3.36, 18.923], [6.522, 2.109, 20.421], [1.276, -0.059, 24.611], [2.668, 8.604, 18.912], [6.53, 4.87, 22.794], [-0.467, 7.592, 22.593], [4.778, 2.384, 24.561], [8.279, 3.755, 23.091], [4.806, 0.998, 20.587], [-1.3, 3.245, 15.206], [2.522, 4.505, 15.306], [4.799, 0.72, 15.209], [1.009, 6.132, 15.837], [-0.261, 6.02, 18.84], [6.628, 3.546, 18.91], [4.578, 5.486, 14.85], [6.908, 3.474, 15.674], [7.993, 5.855, 17.508], [8.054, 3.368, 15.432], [1.015, 8.322, 15.733], [1.751, 7.345, 15.505], [4.986, 5.319, 17.057], [1.323, 4.424, 17.195], [1.69, 4.923, 16.119], [5.504, 4.265, 13.344], [-0.822, 7.336, 17.017], [4.732, 9.864, 18.86], [6.315, 9.134, 15.113], [7.916, 8.427, 16.427], [6.701, 0.681, 18.84], [3.637, 0.945, 15.164], [2.853, 0.672, 18.834]]}, "run_times": ["melt and quench of 2 cells with the learned potential PET-MAD, 64 runs (166 atoms): 3,452 to 7,091 s each on 4 vCPUs (AMD EPYC).", "r²SCAN relaxation in VASP, 126 runs (166 atoms): 1,033 to 8,499 s each on 16 vCPUs (AMD EPYC, Intel Xeon).", "HSE06 single point in VASP, 4 runs (166 atoms): 1,476 to 3,916 s each on 16 vCPUs (AMD EPYC)."]}